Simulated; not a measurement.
{"subject": "Diffusion of Si along the coincidence interface of Al(111) with N-terminated TiN(111)", "series": ["Solutes and the host's own atoms diffusing along the coincidence interface of Al(111) with N-terminated TiN(111), in which the moving element changes", "Diffusion of Si along interfaces of Al (fcc), in which the liner or cap changes"], "method": "Plane-wave PAW r²SCAN, at a cutoff of 510 eV, with no spin–orbit coupling, zero-point energy, tunnelling or entropy. The periodic cell has 483 sites and one defect, 17.6 Å from its images. Its size is fixed, as are the atoms at its second interface, 12.8 Å away through the Al and 8.8 Å on the other side. The perfect crystal's cell has 108 sites, and meshes that are about as dense. A learned potential proposed the defect's forms and the hops between them, some of several atoms at once, from 4.5 Å into the Al, where heights are negative, to 1.0 Å beyond the interface. The guest wasn't tried on the sites of the TiN or inside that, where it may lie lower. An optimiser of ours then relaxed on r²SCAN's forces the forms that might be lowest, and the forms and saddles of the lowest routes, aiming at 0.03 eV/Å, on 2 k-points and with a Gaussian smearing of 0.25 eV. Those runs had no spin. Hops in which atoms pass from site to site in a ring round the cell were left out. Each relaxed hop was traced from end to end, in steps that move no atom by more than about 1 Å, so a short one may have no points but its ends and its top. No frequencies were calculated. Each energy is a single point on 9 k-points, with a search for lower electronic states, extrapolated from a smearing of 0.15 eV. There the program solves a few k-points and interpolates to the rest, and the search's trials take a coarser mesh. The other methods are such single points on r²SCAN's deciding structures, on 9 k-points, scaled to their own volume of Al: PBEsol (480 eV, lengths × 1.0048) and RPBE (480 eV, lengths × 1.0177). Lengths, charges and moments are r²SCAN's. A route is a chain of hops that carries Si on without end, at least partly along the named direction, and its migration barrier is its highest point over that defect's lowest form. A guest and its vacancy or extra atom travel together, within about half the cell's width, so routes on which they part are left out. Each activation energy counts from the lowest state in its own cell, so where the interface binds the mover it can have a higher one than the crystal and still carry more. An activation energy adds the cost of forming that defect from the lowest state of Si in the same cell, with the host's atoms taken from or given to the perfect crystal.", "known_errors": "In random cases without a gap, a second search, twice as hard and on another potential, changed the easiest direction's value by 0.03 eV on average (2% of the mean value), and by over 0.1 eV in 4 of 32, and the other direction's by 0.02 eV on average (1% of the mean value), and by over 0.1 eV in 3 of 32. In tests, mostly of metals' grain boundaries, a new search in a cell of about twice the area changed the easiest direction's value by 0.15 eV on average (8% of the mean value), and by over 0.1 eV in 7 of 12, and the other direction's by 0.13 eV on average (6% of the mean value), and by over 0.1 eV in 3 of 11. One ordered boundary or interface at 0 K isn't a real one, which is more disordered and has many routes.", "lab_check": "This sort missed its lab check, of activation energies along wires' interfaces. Differences between liners or caps were off by 0.39 eV, or 128% of their measured size. Real liners and caps are often amorphous, and ours are crystals.", "clean_interface": {"method": "r²SCAN", "surface_cells_of_wire_and_partner": [13, 12], "angle_between_their_shortest_lattice_vectors_deg": 16.1, "wire_strain_percent": 0, "partner_principal_strains_percent": [-1.7, -1.7], "wire_thickness_A": 12.8, "partner_thickness_A": 8.8, "wire_atoms_in_a_full_layer": 13, "wire_atoms_added_at_the_interface": -1, "wires_outer_layers": [{"atoms": 12, "spacing_from_the_partners_first_layer_A": 1.0}], "pairs_across_the_interface": {"Al-N": {"shortest_A": 1.94, "within_2.3_A": {"pairs_per_nm2": 40.1, "mean_A": 1.97}}, "Al-Ti": {"shortest_A": 2.93, "within_3.37_A": {"pairs_per_nm2": 40.1, "mean_A": 2.97}}}, "work_of_separation_J_m2": 4.32, "parted_face": "The faces keep the interface's own arrangement or number of atoms, so they aren't both perfect.", "work_of_adhesion_against_a_perfect_face_J_m2": 3.92, "work_of_parting_one_layer_within_the_wire_J_m2": 2.13, "found_by": "learned potentials' searches over translations and the number of the wire's atoms, with the lowest forms relaxed in r²SCAN. The orientation and termination were chosen, and the interface was kept sharp."}, "doubts": ["This cell has three times the area of our usual one for this interface, in which a defect can join its own image, so other movers' values in that one aren't strictly comparable."], "in_the_perfect_crystal": [{"defect": "Si on a site", "searched": {"PET-MAD": {"starts": 5, "forms": 1}, "r²SCAN": {"forms": 1}}, "forms": [{"form": "A", "Si": {"neighbours_A": {"Al": [2.8, 2.8, 2.81, 2.81, 2.81, 2.81, 2.81, 2.81, 2.81, 2.81, 2.81, 2.81]}, "next_atom_beyond_those_A": 3.98, "Voronoi_volume_A3": 15.7, "from_the_nearest_Al_site_A": 0.01}, "over_the_lowest_form_eV": {"r²SCAN": 0.0}}], "lowest_form_over_the_lowest_state_of_Si_here_eV": {"r²SCAN": 0.0, "PBEsol": 0.0, "RPBE": 0.0}}, {"defect": "Si in place of Al, with one Al vacancy", "searched": {"PET-MAD": {"starts": 20, "forms": 6, "paths": 12}, "r²SCAN": {"forms": 5, "paths": 2, "further_tops_looked_at": 1}}, "forms": [{"form": "A", "Si": {"neighbours_A": {"Al": [2.75, 2.75, 2.75, 2.76, 2.81, 2.82, 2.83, 2.83, 2.83, 2.83, 2.83]}, "next_atom_beyond_those_A": 3.94, "Voronoi_volume_A3": 16.6, "from_the_nearest_Al_site_A": 0.04}, "emptiest_Al_site_before_it_was_emptied": {"neighbours_A": {"Al": [2.82, 2.82, 2.82, 2.82, 2.82, 2.82, 2.82, 2.82, 2.82, 2.82, 2.82, 2.82]}, "next_atom_beyond_those_A": 3.99, "Voronoi_volume_A3": 15.9}, "nearest_atom_to_that_site_now_A": 2.75, "Si_to_that_A": 2.79, "over_the_lowest_form_eV": {"r²SCAN": 0.0}}, {"form": "B", "Si": {"neighbours_A": {"Al": [2.79, 2.8, 2.81, 2.81, 2.81, 2.81, 2.81, 2.81, 2.81, 2.82, 2.83, 2.83]}, "next_atom_beyond_those_A": 3.98, "Voronoi_volume_A3": 15.7, "from_the_nearest_Al_site_A": 0.01}, "emptiest_Al_site_before_it_was_emptied": {"neighbours_A": {"Al": [2.82, 2.82, 2.82, 2.82, 2.82, 2.82, 2.82, 2.82, 2.82, 2.82, 2.82, 2.82]}, "next_atom_beyond_those_A": 3.99, "Voronoi_volume_A3": 15.9}, "nearest_atom_to_that_site_now_A": 2.78, "Si_to_that_A": 4.9, "over_the_lowest_form_eV": {"r²SCAN": 0.08}}, {"form": "C", "Si": {"neighbours_A": {"Al": [2.8, 2.8, 2.8, 2.8, 2.8, 2.81, 2.81, 2.81, 2.81, 2.82, 2.82, 2.82]}, "next_atom_beyond_those_A": 3.97, "Voronoi_volume_A3": 15.7, "from_the_nearest_Al_site_A": 0.01}, "emptiest_Al_site_before_it_was_emptied": {"neighbours_A": {"Al": [2.82, 2.82, 2.82, 2.82, 2.82, 2.82, 2.82, 2.82, 2.82, 2.82, 2.82, 2.82]}, "next_atom_beyond_those_A": 3.99, "Voronoi_volume_A3": 15.9}, "nearest_atom_to_that_site_now_A": 2.78, "Si_to_that_A": 4.01, "over_the_lowest_form_eV": {"r²SCAN": 0.09}}], "lowest_form_over_the_lowest_state_of_Si_here_eV": {"r²SCAN": 0.66, "PBEsol": 0.71, "RPBE": 0.59}, "main_hops": [{"hop": 1, "between_forms": ["A", "A"], "atoms_that_move_A": [["Si", 2.75]], "Si_at_the_top": {"neighbours_A": {"Al": [2.52, 2.52, 2.53, 2.53, 3.04, 3.05, 3.06, 3.07]}, "next_atom_beyond_those_A": 3.71, "Voronoi_volume_A3": 19.4}, "top_over_its_two_ends_eV": {"r²SCAN": [0.63, 0.63]}, "top_over_the_lowest_form_eV": {"r²SCAN": 0.63}}, {"hop": 2, "between_forms": ["A", "A"], "atoms_that_move_A": [["Al", 2.69]], "Al_at_the_top": {"neighbours_A": {"Si": [2.52], "Al": [2.58, 2.59, 2.63, 3.01, 3.02, 3.12, 3.12]}, "next_atom_beyond_those_A": 3.61, "Voronoi_volume_A3": 19.9}, "top_over_its_two_ends_eV": {"r²SCAN": [0.69, 0.69]}, "top_over_the_lowest_form_eV": {"r²SCAN": 0.69}}], "lowest_route_in_any_direction": {"hops_in_a_repeat": 4, "repeat_A": 2.83, "highest_hop": 2, "migration_barrier_eV": {"r²SCAN": 0.69, "PBEsol": 0.57, "RPBE": 0.52}}}, {"defect": "Si as an interstitial, or on a site beside an interstitial Al atom", "not_calculated": "The learned potential put this defect's forms, and any routes that it found, over 1 eV above another's."}], "at_the_interface": [{"defect": "Si on a site", "searched": {"PET-MAD": {"starts": 25, "forms": 9}, "r²SCAN": {"forms": 5}}, "forms": [{"form": "A", "Si": {"height_A": -2.99, "neighbours_A": {"Al": [2.53, 2.72, 2.73, 2.74, 2.76, 2.76, 2.77, 2.78, 2.79, 2.96]}, "next_atom_beyond_those_A": 3.56, "Voronoi_volume_A3": 15.9, "from_the_nearest_Al_site_A": 0.09}, "over_the_lowest_form_eV": {"r²SCAN": 0.0}}], "lowest_form_over_the_lowest_state_of_Si_here_eV": {"r²SCAN": 0.0, "PBEsol": 0.0, "RPBE": 0.0}}, {"defect": "Si in place of Al, with one Al vacancy", "searched": {"PET-MAD": {"starts": 238, "forms": 212, "paths": 310}, "r²SCAN": {"forms": 31, "paths": 13, "further_tops_looked_at": 18}}, "forms": [{"form": "A", "Si": {"height_A": -2.93, "neighbours_A": {"Al": [2.52, 2.72, 2.72, 2.73, 2.77, 2.77, 2.78, 2.79, 2.79, 3.01]}, "next_atom_beyond_those_A": 3.5, "Voronoi_volume_A3": 16.0, "from_the_nearest_Al_site_A": 0.12}, "emptiest_Al_site_before_it_was_emptied": {"height_A": -0.46, "neighbours_A": {"N": [1.94, 1.94, 1.98]}, "next_atom_beyond_those_A": 2.58, "Voronoi_volume_A3": 12.8}, "nearest_atom_to_that_site_now_A": 2.07, "Si_to_that_A": 3.52, "over_the_lowest_form_eV": {"r²SCAN": 0.0}}, {"form": "B", "Si": {"height_A": -2.98, "neighbours_A": {"Al": [2.53, 2.72, 2.73, 2.73, 2.75, 2.76, 2.78, 2.79, 2.8, 2.93]}, "next_atom_beyond_those_A": 3.59, "Voronoi_volume_A3": 15.9, "from_the_nearest_Al_site_A": 0.08}, "emptiest_Al_site_before_it_was_emptied": {"height_A": -0.52, "neighbours_A": {"N": [1.96, 1.98, 2.01]}, "next_atom_beyond_those_A": 2.7, "Voronoi_volume_A3": 12.5}, "nearest_atom_to_that_site_now_A": 2.12, "Si_to_that_A": 5.39, "over_the_lowest_form_eV": {"r²SCAN": 0.02}}, {"form": "C", "Si": {"height_A": -2.93, "neighbours_A": {"Al": [2.52, 2.74, 2.75, 2.75, 2.75, 2.75, 2.79, 2.81, 2.86, 2.89]}, "next_atom_beyond_those_A": 3.62, "Voronoi_volume_A3": 16.1, "from_the_nearest_Al_site_A": 0.09}, "emptiest_Al_site_before_it_was_emptied": {"height_A": -0.5, "neighbours_A": {"N": [1.95, 1.98, 1.98]}, "next_atom_beyond_those_A": 2.61, "Voronoi_volume_A3": 12.6}, "nearest_atom_to_that_site_now_A": 2.1, "Si_to_that_A": 3.45, "over_the_lowest_form_eV": {"r²SCAN": 0.04}}, {"form": "D", "Si": {"height_A": -2.72, "neighbours_A": {"Al": [2.57, 2.64, 2.64, 2.73, 2.74, 2.78, 2.8, 2.83, 2.87, 3.12, 3.17]}, "next_atom_beyond_those_A": 3.42, "Voronoi_volume_A3": 16.0, "from_the_nearest_Al_site_A": 0.21}, "emptiest_Al_site_before_it_was_emptied": {"height_A": -2.9, "neighbours_A": {"Al": [2.7, 2.72, 2.78, 2.8, 2.8, 2.8, 2.81, 2.86, 2.86, 2.94, 3.03, 3.14], "N": [3.42]}, "next_atom_beyond_those_A": 3.94, "Voronoi_volume_A3": 16.3}, "nearest_atom_to_that_site_now_A": 2.29, "Si_to_that_A": 2.79, "over_the_lowest_form_eV": {"r²SCAN": 0.21}}, {"form": "E", "Si": {"height_A": -2.96, "neighbours_A": {"Al": [2.65, 2.65, 2.67, 2.68, 2.71, 2.77, 2.83, 2.84, 3.08, 3.11]}, "next_atom_beyond_those_A": 3.33, "Voronoi_volume_A3": 17.1, "from_the_nearest_Al_site_A": 0.18}, "emptiest_Al_site_before_it_was_emptied": {"height_A": -2.86, "neighbours_A": {"Al": [2.7, 2.72, 2.79, 2.79, 2.8, 2.8, 2.84, 2.85, 2.86, 2.9, 2.94]}, "next_atom_beyond_those_A": 3.35, "Voronoi_volume_A3": 16.3}, "nearest_atom_to_that_site_now_A": 2.47, "Si_to_that_A": 2.64, "over_the_lowest_form_eV": {"r²SCAN": 0.39}}], "lowest_form_over_the_lowest_state_of_Si_here_eV": {"r²SCAN": 0.35, "PBEsol": 0.66, "RPBE": 0.32}, "main_hops": [{"hop": 1, "between_forms": ["one that isn't listed", "one that isn't listed"], "atoms_that_move_A": [["Al", 2.52]], "Al_at_the_top": {"height_A": -2.87, "neighbours_A": {"Al": [2.56, 2.64, 2.74, 2.85, 2.85, 3.14, 3.17], "Si": [2.58]}, "next_atom_beyond_those_A": 3.42, "Voronoi_volume_A3": 19.5}, "top_over_the_lowest_form_eV": {"r²SCAN": 0.72}}, {"hop": 2, "between_forms": ["one that isn't listed", "one that isn't listed"], "atoms_that_move_A": [["Si", 2.74], ["Al", 2.59]], "Si_at_the_top": {"height_A": -3.02, "neighbours_A": {"Al": [2.63, 2.65, 2.66, 2.67, 2.69, 2.73, 2.74, 2.76, 2.8]}, "next_atom_beyond_those_A": 3.31, "Voronoi_volume_A3": 15.9}, "top_over_the_lowest_form_eV": {"r²SCAN": 0.8}}, {"hop": 3, "between_forms": ["D", "E"], "atoms_that_move_A": [["Si", 2.64]], "Si_at_the_top": {"height_A": -2.88, "neighbours_A": {"Al": [2.46, 2.52, 2.52, 2.58]}, "next_atom_beyond_those_A": 2.97, "Voronoi_volume_A3": 19.9}, "top_over_its_two_ends_eV": {"r²SCAN": [0.63, 0.45]}, "top_over_the_lowest_form_eV": {"r²SCAN": 0.84}}], "lowest_route_along_[-101]": {"hops_in_a_repeat": 22, "repeat_A": {"[-101]": 7.06, "[1-21]": 7.34}, "highest_hop": 3, "migration_barrier_eV": {"r²SCAN": 0.84, "PBEsol": 0.56, "RPBE": 0.73}}, "lowest_route_along_[1-21]": {"hops_in_a_repeat": 22, "repeat_A": {"[-101]": 7.06, "[1-21]": 7.34}, "highest_hop": 3, "migration_barrier_eV": {"r²SCAN": 0.84, "PBEsol": 0.56, "RPBE": 0.73}}}, {"defect": "Si as an interstitial, or on a site beside an interstitial Al atom", "not_calculated": "The learned potential put this defect's forms, and any routes that it found, over 1 eV above another's."}], "result": {"in the perfect crystal": {"carried_in_r²SCAN_by": "Si in place of Al, with one Al vacancy", "activation_energy_eV": {"r²SCAN": 1.35, "PBEsol": 1.28, "RPBE": 1.11}}, "along [-101]": {"carried_in_r²SCAN_by": "Si in place of Al, with one Al vacancy", "activation_energy_eV": {"r²SCAN": 1.19, "PBEsol": 1.22, "RPBE": 1.05}}, "along [1-21]": {"carried_in_r²SCAN_by": "Si in place of Al, with one Al vacancy", "activation_energy_eV": {"r²SCAN": 1.19, "PBEsol": 1.22, "RPBE": 1.05}}, "segregation_energy_eV_negative_if_bound": {"r²SCAN": -0.29, "PBEsol": -0.19, "RPBE": -0.2}, "easiest_top_over_the_lowest_state_in_the_perfect_crystal_eV": {"r²SCAN": 0.9, "PBEsol": 1.03, "RPBE": 0.84}, "easiest_direction_less_the_perfect_crystal_eV": {"r²SCAN": -0.15, "PBEsol": -0.06, "RPBE": -0.07}, "agreement": "The methods agree on the sign. In r²SCAN, PBEsol and RPBE the activation energy is lower along the interface. They span 0.09 eV, or 60% of the largest.", "with_the_segregation_energy_counted": {"about": "That difference plus the segregation energy is the change in the activation energy of the flux of Si, while it's dilute and in equilibrium with the perfect crystal. A strongly bound one soon fills its sites, and then gains less.", "easiest_direction_less_the_perfect_crystal_eV": {"r²SCAN": -0.44, "PBEsol": -0.25, "RPBE": -0.27}, "agreement": "The methods agree on the sign. In r²SCAN, PBEsol and RPBE that flux has a lower activation energy along the interface. They span 0.19 eV, or 43% of the largest."}, "log10_rates": {"about": "The common logarithm of (kT/h) exp(−E/kT), per second, with that activation energy as E. The prefactor is assumed, and entropies and correlation are left out, so it may be off by a few powers of ten.", "at_100_C": {"easiest direction": {"r²SCAN": -3.2, "PBEsol": -3.6, "RPBE": -1.3, "spread": 2.3}, "perfect crystal": {"r²SCAN": -5.3, "PBEsol": -4.4, "RPBE": -2.1, "spread": 3.2}}, "at_400_C": {"easiest direction": {"r²SCAN": 4.2, "PBEsol": 4.0, "RPBE": 5.3, "spread": 1.3}, "perfect crystal": {"r²SCAN": 3.0, "PBEsol": 3.6, "RPBE": 4.8, "spread": 1.8}}}}, "structures": {"of": "Si in place of Al, with one Al vacancy, at the interface, relaxed in r²SCAN", "cell_A": [[-12.7122, -12.2323, 0.0], [4.2374, -17.1252, 0.0], [0.0, 0.0, 21.6104]], "interface_at_z_A": 10.81, "symbols": "Ti Ti Ti Ti Ti Ti Ti Ti Ti Ti Ti Ti N N N N N N N N N N N N Ti Ti Ti Ti Ti Ti Ti Ti Ti Ti Ti Ti N N N N N N N N N N N N Ti Ti Ti Ti Ti Ti Ti Ti Ti Ti Ti Ti N N N N N N N N N N N N Al Al Al Al Al Al Al Al Al Al Al Al Al Al Al Al Al Al Al Al Al Al Al Al Al Al Al Al Al Al Al Al Al Al Al Al Al Al Al N N N N N N N N N N N N Ti Ti Ti Ti Ti Ti Ti Ti Ti Ti Ti Ti N N N N N N N N N N N N Ti Ti Ti Ti Ti Ti Ti Ti Ti Ti Ti Ti N N N N N N N N N N N N N N N N N N N N N N N N Ti Ti Ti Ti Ti Ti Ti Ti Ti Ti Ti Ti N N N N N N N N N N N N Ti Ti Ti Ti Ti Ti Ti Ti Ti Ti Ti Ti N N N N N N N N N N N N N N N N N N N N N N N N Ti Ti Ti Ti Ti Ti Ti Ti Ti Ti Ti Ti N N N N N N N N N N N N Ti Ti Ti Ti Ti Ti Ti Ti Ti Ti Ti Ti N N N N N N N N N N N N Al Al Al Al Al Al Al Al Al Al Al Al Al Al Al Al Al Al Al Al Al Al Al Al Al Al Al Al Al Al Al Al Al Al Al Al Al Al Al Al Al Al Al Al Al Al Al Al Al Al Al Al Al Al Al Al Al Al Al Al Al Al Al Al Al Al Al Al Al Al Al Al Al Al Al Al Al Al Al Al Al Al Al Al Al Al Al Al Al Al Al Al Al Al Al Al Al Al Al Al Al Al Al Al Al Al Al Al Al Al Al Al Al Al Al Al Al Al Al Al Al Al Al Al Al Al Al Al Al Al Al Al Al Al Al Al Al Al Al Al Al Al Al Al Al Al Al Al Al Al Al Al Al Al Al Al Al Al Al Al Al Al Al Al Al Al Al Al Al Al Al Al Al Al Al Al Al Al Al Al Al Al Al Al Al Al Al Al Al Al Si", "lowest_form_A": [[-0.49, -12.23, 17.59], [-6.82, -18.34, 17.53], [-3.24, -11.44, 17.65], [-2.64, -14.3, 17.65], [0.24, -15.1, 17.53], [-6.11, -10.62, 17.59], [-5.42, -13.4, 17.65], [-1.92, -17.12, 17.65], [-8.22, -12.6, 17.65], [-7.55, -15.49, 17.53], [-4.7, -16.29, 17.59], [-11.04, -11.86, 17.65], [-2.05, -12.72, 18.86], [1.46, -16.29, 18.96], [-4.91, -11.73, 18.86], [-4.34, -14.69, 18.86], [-1.33, -15.52, 18.89], [-0.65, -18.29, 18.88], [-7.13, -13.92, 18.89], [-3.6, -17.51, 18.88], [-9.87, -13.12, 18.88], [0.7, -13.5, 18.96], [-6.4, -16.69, 18.96], [-5.66, -19.48, 18.89], [2.33, -2.45, 17.59], [-3.99, -8.55, 17.53], [-0.42, -1.65, 17.65], [0.19, -4.51, 17.65], [3.06, -5.31, 17.53], [-3.28, -0.83, 17.59], [-2.59, -3.61, 17.65], [0.9, -7.34, 17.65], [-5.39, -2.82, 17.65], [-4.72, -5.7, 17.53], [-1.88, -6.5, 17.59], [-8.22, -2.07, 17.65], [0.77, -2.93, 18.86], [4.28, -6.5, 18.96], [-2.08, -1.94, 18.86], [-1.51, -4.91, 18.86], [1.5, -5.74, 18.89], [2.17, -8.51, 18.88], [-4.31, -4.13, 18.89], [-0.78, -7.73, 18.88], [-7.04, -3.33, 18.88], [3.53, -3.72, 18.96], [-3.57, -6.9, 18.96], [-2.84, -9.69, 18.89], [5.16, 7.34, 17.59], [-1.17, 1.24, 17.53], [2.41, 8.13, 17.65], [3.01, 5.27, 17.65], [5.89, 4.47, 17.53], [-0.46, 8.96, 17.59], [0.23, 6.18, 17.65], [3.73, 2.45, 17.65], [-2.57, 6.97, 17.65], [-1.9, 4.08, 17.53], [0.95, 3.28, 17.59], [-5.39, 7.71, 17.65], [3.6, 6.85, 18.86], [7.1, 3.29, 18.96], [0.74, 7.85, 18.86], [1.31, 4.88, 18.86], [4.32, 4.05, 18.89], [5.0, 1.28, 18.88], [-1.48, 5.65, 18.89], [2.05, 2.06, 18.88], [-4.22, 6.45, 18.88], [6.35, 6.07, 18.96], [-0.74, 2.88, 18.96], [-0.01, 0.09, 18.89], [-8.0, -17.12, 20.02], [-8.74, -14.35, 19.95], [-10.59, -12.53, 20.55], [-5.23, -17.88, 19.95], [-6.02, -15.05, 19.94], [-7.86, -11.88, 20.55], [-2.73, -17.18, 20.55], [-3.58, -14.6, 20.59], [-5.2, -12.42, 20.59], [-0.16, -16.7, 19.95], [-0.9, -14.0, 19.94], [-2.51, -12.11, 20.59], [2.69, -17.43, 19.94], [-5.18, -7.34, 20.02], [-5.91, -4.56, 19.95], [-7.76, -2.74, 20.55], [-2.41, -8.09, 19.95], [-3.2, -5.26, 19.94], [-5.04, -2.09, 20.55], [0.1, -7.39, 20.55], [-0.76, -4.81, 20.59], [-2.38, -2.64, 20.59], [2.67, -6.91, 19.95], [1.92, -4.21, 19.94], [0.32, -2.33, 20.59], [5.52, -7.64, 19.94], [-2.35, 2.45, 20.02], [-3.08, 5.22, 19.95], [-4.94, 7.04, 20.55], [0.42, 1.69, 19.95], [-0.38, 4.52, 19.94], [-2.22, 7.7, 20.55], [2.92, 2.39, 20.55], [2.06, 4.97, 20.59], [0.45, 7.15, 20.59], [5.5, 2.87, 19.95], [4.75, 5.57, 19.94], [3.14, 7.46, 20.59], [8.34, 2.14, 19.94], [1.4, -16.3, 11.3], [-2.12, -12.62, 11.32], [-1.41, -15.48, 11.3], [-0.71, -18.34, 11.3], [-4.95, -11.83, 11.32], [-4.23, -14.69, 11.32], [-3.53, -17.53, 11.3], [-7.05, -13.87, 11.29], [-6.37, -16.73, 11.28], [-2.84, -9.79, 11.31], [-9.89, -13.03, 11.31], [-9.15, -15.8, 11.41], [-8.07, -17.13, 12.66], [-1.66, -11.0, 12.74], [-0.95, -13.85, 12.74], [-0.24, -16.72, 12.73], [-4.47, -10.2, 12.74], [-3.76, -13.04, 12.75], [-3.06, -15.89, 12.73], [-6.58, -12.24, 12.73], [-5.88, -15.07, 12.74], [-5.18, -17.94, 12.73], [-2.35, -18.75, 12.73], [-8.71, -14.24, 12.75], [0.23, -15.09, 13.91], [-3.29, -11.42, 13.93], [-2.6, -14.27, 13.92], [-1.89, -17.13, 13.91], [0.94, -17.94, 13.92], [-5.41, -13.45, 13.92], [-4.71, -16.31, 13.91], [-8.24, -12.61, 13.93], [-7.53, -15.49, 13.9], [-6.82, -18.34, 13.9], [-11.06, -11.82, 13.92], [-10.36, -14.68, 13.91], [-9.17, -15.91, 15.12], [-12.7, -12.24, 15.15], [-2.11, -12.64, 15.16], [-1.42, -15.5, 15.15], [1.42, -16.3, 15.13], [-4.94, -11.82, 15.16], [-4.25, -14.68, 15.16], [-0.7, -18.34, 15.16], [-7.06, -13.84, 15.16], [-6.36, -16.72, 15.13], [-3.54, -17.53, 15.16], [-9.88, -13.04, 15.17], [-0.95, -13.88, 16.39], [-4.45, -10.2, 16.39], [-3.76, -13.04, 16.42], [-3.07, -15.9, 16.4], [-0.24, -16.72, 16.39], [-6.59, -12.22, 16.4], [-5.89, -15.06, 16.39], [-2.35, -18.75, 16.42], [-8.71, -14.26, 16.39], [-8.0, -17.12, 16.36], [-5.17, -17.94, 16.39], [-11.52, -13.46, 16.4], [4.29, -6.6, 11.44], [0.71, -2.84, 11.32], [1.33, -5.72, 11.44], [2.12, -8.55, 11.3], [-2.12, -2.04, 11.32], [-1.4, -4.89, 11.33], [-0.7, -7.76, 11.3], [-4.22, -4.08, 11.3], [-3.52, -6.94, 11.3], [-0.01, -0.01, 11.31], [-7.06, -3.25, 11.3], [-6.34, -6.1, 11.3], [-5.18, -7.33, 12.74], [1.18, -1.22, 12.74], [1.93, -4.11, 12.67], [2.6, -6.87, 12.67], [-1.64, -0.42, 12.74], [-0.93, -3.27, 12.75], [-0.25, -6.11, 12.76], [-3.76, -2.45, 12.73], [-3.05, -5.29, 12.75], [-2.35, -8.15, 12.74], [0.47, -8.96, 12.73], [-5.88, -4.47, 12.74], [3.05, -5.3, 13.91], [-0.46, -1.64, 13.92], [0.24, -4.48, 13.92], [0.94, -7.34, 13.91], [3.76, -8.15, 13.91], [-2.58, -3.66, 13.93], [-1.89, -6.52, 13.93], [-5.42, -2.84, 13.92], [-4.71, -5.69, 13.91], [-4.0, -8.57, 13.91], [-8.23, -2.03, 13.92], [-7.53, -4.89, 13.92], [-6.35, -6.12, 15.13], [-9.87, -2.46, 15.16], [0.71, -2.86, 15.17], [1.4, -5.71, 15.14], [4.24, -6.51, 15.12], [-2.11, -2.03, 15.16], [-1.43, -4.89, 15.18], [2.12, -8.55, 15.17], [-4.24, -4.06, 15.15], [-3.54, -6.93, 15.12], [-0.72, -7.75, 15.18], [-7.06, -3.26, 15.16], [1.87, -4.09, 16.39], [-1.63, -0.41, 16.39], [-0.94, -3.26, 16.42], [-0.24, -6.12, 16.4], [2.58, -6.93, 16.39], [-3.77, -2.43, 16.4], [-3.07, -5.28, 16.4], [0.47, -8.97, 16.42], [-5.88, -4.47, 16.39], [-5.18, -7.34, 16.36], [-2.35, -8.16, 16.4], [-8.7, -3.67, 16.4], [7.05, 3.27, 11.3], [3.53, 6.95, 11.33], [4.24, 4.1, 11.3], [4.94, 1.23, 11.3], [0.7, 7.73, 11.34], [1.43, 4.89, 11.32], [2.12, 2.04, 11.3], [-1.4, 5.71, 11.3], [-0.7, 2.84, 11.3], [2.82, 9.78, 11.31], [-4.23, 6.54, 11.3], [-3.52, 3.69, 11.3], [-2.35, 2.45, 12.74], [4.0, 8.57, 12.74], [4.7, 5.72, 12.75], [5.41, 2.86, 12.74], [1.19, 9.36, 12.76], [1.89, 6.52, 12.75], [2.6, 3.68, 12.74], [-0.93, 7.34, 12.74], [-0.22, 4.5, 12.74], [0.48, 1.64, 12.74], [3.3, 0.82, 12.74], [-3.06, 5.31, 12.74], [5.88, 4.49, 13.91], [2.37, 8.14, 13.94], [3.06, 5.3, 13.93], [3.76, 2.45, 13.92], [6.59, 1.63, 13.92], [0.24, 6.12, 13.93], [0.95, 3.26, 13.92], [-2.59, 6.95, 13.91], [-1.88, 4.09, 13.91], [-1.17, 1.22, 13.91], [-5.4, 7.75, 13.92], [-4.71, 4.9, 13.92], [-3.52, 3.67, 15.13], [-7.05, 7.34, 15.15], [3.54, 6.93, 15.16], [4.23, 4.08, 15.16], [7.07, 3.28, 15.13], [0.72, 7.75, 15.18], [1.41, 4.89, 15.16], [4.95, 1.23, 15.16], [-1.41, 5.72, 15.15], [-0.72, 2.86, 15.13], [2.12, 2.04, 15.16], [-4.23, 6.53, 15.16], [4.7, 5.7, 16.4], [1.2, 9.38, 16.39], [1.89, 6.52, 16.43], [2.58, 3.67, 16.4], [5.41, 2.85, 16.39], [-0.94, 7.35, 16.4], [-0.24, 4.51, 16.39], [3.3, 0.82, 16.42], [-3.06, 5.32, 16.39], [-2.35, 2.45, 16.36], [0.48, 1.63, 16.39], [-5.88, 6.12, 16.4], [-6.63, -18.0, 0.75], [-7.91, -15.49, 0.75], [-9.29, -13.07, 1.11], [-3.85, -18.02, 1.11], [-5.17, -15.54, 0.93], [-6.58, -13.05, 1.1], [-0.97, -17.81, 1.1], [-2.34, -15.48, 1.1], [-3.76, -13.04, 1.2], [-5.22, -10.57, 0.92], [0.44, -15.41, 0.75], [-0.89, -13.0, 0.92], [-2.36, -10.59, 1.1], [-10.8, -13.88, 3.35], [-5.2, -18.74, 3.36], [-6.6, -16.31, 3.22], [-7.99, -13.89, 3.36], [-2.35, -18.75, 3.37], [-3.78, -16.3, 3.34], [-5.18, -13.88, 3.38], [-6.57, -11.4, 3.34], [-0.91, -16.29, 3.36], [-2.31, -13.86, 3.37], [-3.77, -11.39, 3.37], [1.9, -16.29, 3.21], [0.5, -13.87, 3.22], [-9.4, -14.72, 5.63], [-10.8, -12.25, 5.65], [-5.16, -17.11, 5.62], [-6.59, -14.69, 5.65], [-7.98, -12.25, 5.64], [-2.34, -17.13, 5.64], [-3.76, -14.67, 5.67], [-5.15, -12.24, 5.67], [0.51, -17.15, 5.61], [-0.92, -14.7, 5.63], [-2.34, -12.24, 5.67], [3.33, -17.13, 5.63], [-7.99, -17.13, 5.58], [-9.35, -13.15, 7.93], [-3.77, -17.94, 7.92], [-5.29, -15.41, 7.93], [-6.58, -12.94, 7.95], [-0.9, -17.93, 7.91], [-2.41, -15.57, 7.95], [-3.74, -13.05, 8.01], [-5.02, -10.55, 7.95], [0.54, -15.56, 7.84], [-0.94, -13.2, 7.94], [-2.22, -10.64, 7.96], [-6.55, -17.88, 7.87], [-7.57, -15.52, 10.35], [-8.21, -12.63, 10.3], [-4.71, -16.32, 10.3], [-5.38, -13.47, 10.29], [-6.14, -10.6, 10.31], [-1.91, -17.09, 10.28], [-2.59, -14.23, 10.29], [-3.33, -11.44, 10.29], [3.04, -15.94, 10.34], [0.22, -15.04, 10.34], [-10.32, -14.7, 10.35], [-11.08, -11.86, 10.3], [-3.8, -8.22, 0.75], [-5.08, -5.7, 0.75], [-6.46, -3.28, 1.11], [-1.02, -8.24, 1.11], [-2.34, -5.75, 0.93], [-3.76, -3.26, 1.1], [1.86, -8.02, 1.11], [0.49, -5.69, 1.1], [-0.93, -3.26, 1.21], [-2.39, -0.78, 0.92], [3.27, -5.63, 0.76], [1.94, -3.22, 0.93], [0.47, -0.81, 1.1], [-7.99, -4.09, 3.34], [-2.36, -8.95, 3.36], [-3.77, -6.52, 3.21], [-5.16, -4.1, 3.36], [0.48, -8.96, 3.37], [-0.94, -6.51, 3.33], [-2.35, -4.1, 3.38], [-3.74, -1.62, 3.34], [1.92, -6.5, 3.37], [0.52, -4.07, 3.38], [-0.94, -1.61, 3.38], [4.72, -6.5, 3.24], [3.32, -4.09, 3.23], [-6.59, -4.91, 5.6], [-7.99, -2.45, 5.64], [-2.33, -7.32, 5.61], [-3.76, -4.9, 5.63], [-5.16, -2.45, 5.64], [0.5, -7.34, 5.65], [-0.92, -4.89, 5.68], [-2.33, -2.45, 5.68], [3.34, -7.33, 5.66], [1.92, -4.91, 5.64], [0.49, -2.46, 5.68], [6.14, -7.34, 5.65], [-5.16, -7.35, 5.54], [-5.22, -5.73, 7.83], [-6.57, -3.3, 7.91], [-0.93, -8.14, 7.92], [-2.44, -5.62, 7.94], [-3.77, -3.16, 7.95], [1.94, -8.12, 7.95], [0.45, -5.76, 7.99], [-0.91, -3.27, 8.02], [-2.19, -0.77, 7.94], [3.35, -5.72, 7.98], [1.93, -3.38, 7.94], [0.6, -0.85, 7.96], [-3.71, -8.1, 7.84], [-4.66, -5.71, 10.34], [-5.38, -2.85, 10.29], [-1.85, -6.53, 10.32], [-2.54, -3.69, 10.3], [-3.31, -0.82, 10.31], [0.96, -7.24, 10.33], [0.3, -4.49, 10.34], [-0.49, -1.66, 10.29], [5.8, -6.17, 10.37], [-7.53, -4.86, 10.31], [-8.26, -2.07, 10.29], [-0.98, 1.57, 0.75], [-2.26, 4.08, 0.75], [-3.64, 6.5, 1.11], [1.8, 1.55, 1.11], [0.48, 4.03, 0.93], [-0.93, 6.53, 1.11], [4.68, 1.76, 1.1], [3.31, 4.1, 1.1], [1.89, 6.53, 1.2], [0.43, 9.01, 0.92], [6.09, 4.16, 0.75], [4.76, 6.57, 0.92], [3.29, 8.98, 1.1], [-5.16, 5.7, 3.33], [0.47, 0.83, 3.36], [-0.94, 3.26, 3.22], [-2.34, 5.69, 3.36], [3.31, 0.82, 3.37], [1.88, 3.27, 3.33], [0.47, 5.7, 3.38], [-0.92, 8.18, 3.35], [4.74, 3.28, 3.36], [3.34, 5.72, 3.37], [1.88, 8.18, 3.38], [7.55, 3.28, 3.21], [6.15, 5.7, 3.22], [-3.77, 4.88, 5.61], [-5.16, 7.34, 5.64], [0.5, 2.46, 5.61], [-0.93, 4.89, 5.63], [-2.33, 7.34, 5.65], [3.32, 2.44, 5.64], [1.9, 4.9, 5.66], [0.5, 7.35, 5.68], [6.16, 2.42, 5.61], [4.73, 4.88, 5.62], [3.31, 7.33, 5.67], [8.98, 2.45, 5.63], [-2.33, 2.44, 5.54], [-2.4, 4.06, 7.83], [-3.74, 6.5, 7.92], [1.91, 1.62, 7.92], [0.38, 4.16, 7.94], [-0.95, 6.63, 7.95], [4.75, 1.64, 7.92], [3.23, 4.0, 7.95], [1.89, 6.53, 8.01], [0.6, 9.04, 7.98], [6.18, 4.02, 7.84], [4.71, 6.37, 7.94], [3.41, 8.93, 7.96], [-0.87, 1.68, 7.84], [-1.84, 4.08, 10.34], [-2.55, 6.96, 10.29], [0.96, 3.25, 10.31], [0.28, 6.11, 10.3], [-0.48, 9.02, 10.36], [3.74, 2.48, 10.29], [3.06, 5.35, 10.29], [2.32, 8.14, 10.3], [8.69, 3.64, 10.34], [5.87, 4.53, 10.34], [-4.7, 4.92, 10.31], [-5.42, 7.72, 10.29], [-8.02, -15.59, 7.88]], "top_of_the_easiest_route_A": [[-0.49, -12.23, 17.59], [-6.82, -18.34, 17.53], [-3.24, -11.44, 17.65], [-2.64, -14.3, 17.65], [0.24, -15.1, 17.53], [-6.11, -10.62, 17.59], [-5.42, -13.4, 17.65], [-1.92, -17.12, 17.65], [-8.22, -12.6, 17.65], [-7.55, -15.49, 17.53], [-4.7, -16.29, 17.59], [-11.04, -11.86, 17.65], [-2.05, -12.72, 18.86], [1.46, -16.29, 18.96], [-4.91, -11.73, 18.86], [-4.34, -14.69, 18.86], [-1.33, -15.52, 18.89], [-0.65, -18.29, 18.88], [-7.13, -13.92, 18.89], [-3.6, -17.51, 18.88], [-9.87, -13.12, 18.88], [0.7, -13.5, 18.96], [-6.4, -16.69, 18.96], [-5.66, -19.48, 18.89], [2.33, -2.45, 17.59], [-3.99, -8.55, 17.53], [-0.42, -1.65, 17.65], [0.19, -4.51, 17.65], [3.06, -5.31, 17.53], [-3.28, -0.83, 17.59], [-2.59, -3.61, 17.65], [0.9, -7.34, 17.65], [-5.39, -2.82, 17.65], [-4.72, -5.7, 17.53], [-1.88, -6.5, 17.59], [-8.22, -2.07, 17.65], [0.77, -2.93, 18.86], [4.28, -6.5, 18.96], [-2.08, -1.94, 18.86], [-1.51, -4.91, 18.86], [1.5, -5.74, 18.89], [2.17, -8.51, 18.88], [-4.31, -4.13, 18.89], [-0.78, -7.73, 18.88], [-7.04, -3.33, 18.88], [3.53, -3.72, 18.96], [-3.57, -6.9, 18.96], [-2.84, -9.69, 18.89], [5.16, 7.34, 17.59], [-1.17, 1.24, 17.53], [2.41, 8.13, 17.65], [3.01, 5.27, 17.65], [5.89, 4.47, 17.53], [-0.46, 8.96, 17.59], [0.23, 6.18, 17.65], [3.73, 2.45, 17.65], [-2.57, 6.97, 17.65], [-1.9, 4.08, 17.53], [0.95, 3.28, 17.59], [-5.39, 7.71, 17.65], [3.6, 6.85, 18.86], [7.1, 3.29, 18.96], [0.74, 7.85, 18.86], [1.31, 4.88, 18.86], [4.32, 4.05, 18.89], [5.0, 1.28, 18.88], [-1.48, 5.65, 18.89], [2.05, 2.06, 18.88], [-4.22, 6.45, 18.88], [6.35, 6.07, 18.96], [-0.74, 2.88, 18.96], [-0.01, 0.09, 18.89], [-8.0, -17.12, 20.02], [-8.74, -14.35, 19.95], [-10.59, -12.53, 20.55], [-5.23, -17.88, 19.95], [-6.02, -15.05, 19.94], [-7.86, -11.88, 20.55], [-2.73, -17.18, 20.55], [-3.58, -14.6, 20.59], [-5.2, -12.42, 20.59], [-0.16, -16.7, 19.95], [-0.9, -14.0, 19.94], [-2.51, -12.11, 20.59], [2.69, -17.43, 19.94], [-5.18, -7.34, 20.02], [-5.91, -4.56, 19.95], [-7.76, -2.74, 20.55], [-2.41, -8.09, 19.95], [-3.2, -5.26, 19.94], [-5.04, -2.09, 20.55], [0.1, -7.39, 20.55], [-0.76, -4.81, 20.59], [-2.38, -2.64, 20.59], [2.67, -6.91, 19.95], [1.92, -4.21, 19.94], [0.32, -2.33, 20.59], [5.52, -7.64, 19.94], [-2.35, 2.45, 20.02], [-3.08, 5.22, 19.95], [-4.94, 7.04, 20.55], [0.42, 1.69, 19.95], [-0.38, 4.52, 19.94], [-2.22, 7.7, 20.55], [2.92, 2.39, 20.55], [2.06, 4.97, 20.59], [0.45, 7.15, 20.59], [5.5, 2.87, 19.95], [4.75, 5.57, 19.94], [3.14, 7.46, 20.59], [8.34, 2.14, 19.94], [1.4, -16.3, 11.31], [-2.12, -12.62, 11.32], [-1.4, -15.48, 11.3], [-0.71, -18.34, 11.3], [-4.96, -11.82, 11.31], [-4.21, -14.68, 11.32], [-3.52, -17.53, 11.3], [-7.04, -13.85, 11.25], [-6.34, -16.72, 11.3], [-2.84, -9.78, 11.31], [-9.88, -13.04, 11.23], [-9.17, -15.87, 11.3], [-8.0, -17.11, 12.74], [-1.66, -11.0, 12.74], [-0.95, -13.85, 12.75], [-0.24, -16.72, 12.74], [-4.46, -10.2, 12.75], [-3.76, -13.04, 12.74], [-3.05, -15.88, 12.73], [-6.58, -12.24, 12.73], [-5.86, -15.06, 12.73], [-5.16, -17.93, 12.74], [-2.35, -18.75, 12.73], [-8.71, -14.26, 12.72], [0.23, -15.08, 13.91], [-3.29, -11.42, 13.93], [-2.59, -14.26, 13.93], [-1.89, -17.12, 13.92], [0.94, -17.94, 13.92], [-5.41, -13.44, 13.92], [-4.7, -16.3, 13.91], [-8.24, -12.63, 13.91], [-7.53, -15.47, 13.9], [-6.82, -18.35, 13.91], [-11.06, -11.82, 13.91], [-10.35, -14.67, 13.91], [-9.17, -15.9, 15.12], [-12.7, -12.23, 15.15], [-2.11, -12.64, 15.16], [-1.42, -15.5, 15.15], [1.42, -16.3, 15.13], [-4.94, -11.81, 15.16], [-4.24, -14.67, 15.16], [-0.7, -18.34, 15.16], [-7.06, -13.84, 15.15], [-6.36, -16.71, 15.12], [-3.53, -17.53, 15.16], [-9.88, -13.04, 15.16], [-0.95, -13.87, 16.39], [-4.45, -10.19, 16.39], [-3.76, -13.04, 16.42], [-3.07, -15.9, 16.4], [-0.24, -16.72, 16.39], [-6.59, -12.22, 16.4], [-5.89, -15.06, 16.39], [-2.35, -18.75, 16.42], [-8.71, -14.25, 16.39], [-8.0, -17.12, 16.36], [-5.17, -17.94, 16.39], [-11.52, -13.45, 16.4], [4.23, -6.51, 11.3], [0.7, -2.84, 11.32], [1.42, -5.69, 11.31], [2.12, -8.55, 11.3], [-2.13, -2.04, 11.32], [-1.4, -4.9, 11.32], [-0.7, -7.75, 11.3], [-4.22, -4.08, 11.3], [-3.52, -6.94, 11.31], [-0.02, -0.0, 11.3], [-7.06, -3.25, 11.3], [-6.34, -6.09, 11.3], [-5.18, -7.33, 12.74], [1.17, -1.22, 12.73], [1.88, -4.06, 12.74], [2.59, -6.93, 12.73], [-1.64, -0.42, 12.74], [-0.93, -3.26, 12.75], [-0.22, -6.1, 12.74], [-3.76, -2.45, 12.74], [-3.04, -5.29, 12.75], [-2.34, -8.15, 12.74], [0.48, -8.96, 12.73], [-5.88, -4.47, 12.74], [3.05, -5.3, 13.91], [-0.46, -1.63, 13.92], [0.24, -4.48, 13.93], [0.94, -7.34, 13.92], [3.77, -8.15, 13.92], [-2.58, -3.66, 13.93], [-1.88, -6.52, 13.92], [-5.41, -2.84, 13.92], [-4.7, -5.69, 13.91], [-3.99, -8.56, 13.91], [-8.23, -2.03, 13.92], [-7.53, -4.88, 13.92], [-6.35, -6.12, 15.13], [-9.88, -2.44, 15.15], [0.72, -2.85, 15.16], [1.41, -5.71, 15.15], [4.24, -6.51, 15.13], [-2.11, -2.03, 15.16], [-1.42, -4.89, 15.16], [2.12, -8.55, 15.16], [-4.24, -4.06, 15.15], [-3.54, -6.93, 15.13], [-0.71, -7.74, 15.16], [-7.06, -3.26, 15.16], [1.87, -4.09, 16.39], [-1.62, -0.41, 16.39], [-0.94, -3.26, 16.42], [-0.24, -6.12, 16.4], [2.58, -6.94, 16.39], [-3.76, -2.43, 16.4], [-3.06, -5.28, 16.39], [0.47, -8.97, 16.42], [-5.88, -4.47, 16.39], [-5.18, -7.34, 16.36], [-2.34, -8.16, 16.39], [-8.7, -3.67, 16.4], [7.05, 3.28, 11.3], [3.53, 6.95, 11.32], [4.24, 4.1, 11.31], [4.94, 1.24, 11.3], [0.7, 7.75, 11.32], [1.43, 4.89, 11.32], [2.12, 2.04, 11.3], [-1.4, 5.71, 11.3], [-0.7, 2.85, 11.31], [2.82, 9.78, 11.31], [-4.23, 6.54, 11.3], [-3.52, 3.69, 11.31], [-2.35, 2.46, 12.74], [4.0, 8.57, 12.74], [4.7, 5.73, 12.75], [5.41, 2.86, 12.74], [1.18, 9.37, 12.74], [1.89, 6.53, 12.75], [2.6, 3.69, 12.74], [-0.93, 7.34, 12.73], [-0.22, 4.5, 12.74], [0.48, 1.64, 12.74], [3.3, 0.83, 12.73], [-3.06, 5.32, 12.74], [5.88, 4.49, 13.91], [2.36, 8.16, 13.93], [3.06, 5.31, 13.93], [3.76, 2.45, 13.92], [6.59, 1.63, 13.91], [0.24, 6.13, 13.93], [0.95, 3.27, 13.92], [-2.59, 6.95, 13.92], [-1.88, 4.1, 13.91], [-1.17, 1.22, 13.91], [-5.4, 7.75, 13.92], [-4.71, 4.9, 13.92], [-3.52, 3.67, 15.13], [-7.05, 7.34, 15.15], [3.54, 6.93, 15.16], [4.23, 4.08, 15.15], [7.07, 3.28, 15.13], [0.71, 7.76, 15.16], [1.41, 4.9, 15.16], [4.95, 1.23, 15.16], [-1.41, 5.73, 15.15], [-0.72, 2.86, 15.13], [2.12, 2.04, 15.16], [-4.23, 6.53, 15.16], [4.7, 5.7, 16.39], [1.2, 9.38, 16.39], [1.88, 6.53, 16.42], [2.58, 3.67, 16.4], [5.41, 2.85, 16.39], [-0.94, 7.35, 16.4], [-0.24, 4.51, 16.39], [3.3, 0.82, 16.42], [-3.06, 5.32, 16.39], [-2.35, 2.45, 16.36], [0.48, 1.63, 16.39], [-5.88, 6.12, 16.4], [-6.63, -18.01, 0.75], [-7.92, -15.5, 0.75], [-9.29, -13.09, 1.11], [-3.85, -18.03, 1.11], [-5.17, -15.55, 0.93], [-6.59, -13.06, 1.1], [-0.96, -17.82, 1.11], [-2.34, -15.49, 1.1], [-3.77, -13.05, 1.21], [-5.22, -10.58, 0.92], [0.44, -15.43, 0.75], [-0.9, -13.02, 0.93], [-2.36, -10.61, 1.1], [-10.81, -13.9, 3.36], [-5.2, -18.76, 3.36], [-6.61, -16.33, 3.23], [-8.0, -13.91, 3.37], [-2.35, -18.77, 3.37], [-3.78, -16.32, 3.34], [-5.19, -13.91, 3.39], [-6.57, -11.42, 3.32], [-0.92, -16.31, 3.37], [-2.32, -13.88, 3.38], [-3.78, -11.42, 3.39], [1.9, -16.32, 3.22], [0.49, -13.9, 3.22], [-9.44, -14.68, 5.71], [-10.8, -12.26, 5.66], [-5.19, -17.12, 5.62], [-6.64, -14.69, 5.67], [-7.97, -12.22, 5.61], [-2.36, -17.15, 5.64], [-3.8, -14.7, 5.69], [-5.18, -12.27, 5.72], [0.5, -17.17, 5.62], [-0.94, -14.72, 5.64], [-2.34, -12.27, 5.67], [3.33, -17.15, 5.64], [-8.01, -17.18, 5.53], [-8.14, -15.73, 7.86], [-3.81, -17.93, 7.92], [-5.41, -15.32, 7.98], [-0.92, -17.94, 7.92], [-2.47, -15.58, 7.96], [-3.79, -13.06, 8.01], [-5.02, -10.59, 7.95], [0.55, -15.6, 7.85], [-0.96, -13.25, 7.96], [-2.23, -10.67, 7.96], [-6.55, -17.95, 7.83], [-7.47, -15.49, 10.33], [-8.22, -12.6, 10.31], [-4.68, -16.32, 10.3], [-5.36, -13.48, 10.25], [-6.14, -10.58, 10.32], [-1.9, -17.1, 10.29], [-2.58, -14.23, 10.3], [-3.32, -11.43, 10.3], [3.03, -15.93, 10.34], [0.22, -15.03, 10.34], [-10.38, -14.67, 10.3], [-11.1, -11.84, 10.29], [-3.8, -8.23, 0.75], [-5.09, -5.71, 0.75], [-6.46, -3.29, 1.11], [-1.03, -8.25, 1.11], [-2.34, -5.76, 0.92], [-3.76, -3.27, 1.1], [1.85, -8.03, 1.1], [0.48, -5.7, 1.1], [-0.94, -3.26, 1.2], [-2.39, -0.8, 0.93], [3.26, -5.64, 0.76], [1.93, -3.23, 0.93], [0.47, -0.82, 1.11], [-7.99, -4.1, 3.33], [-2.37, -8.98, 3.36], [-3.77, -6.54, 3.21], [-5.17, -4.11, 3.36], [0.47, -8.99, 3.36], [-0.95, -6.54, 3.32], [-2.36, -4.11, 3.37], [-3.74, -1.63, 3.34], [1.9, -6.52, 3.36], [0.5, -4.09, 3.38], [-0.94, -1.62, 3.38], [4.71, -6.53, 3.21], [3.31, -4.1, 3.24], [-6.6, -4.92, 5.6], [-8.0, -2.47, 5.64], [-2.34, -7.35, 5.61], [-3.76, -4.91, 5.62], [-5.17, -2.46, 5.64], [0.48, -7.38, 5.63], [-0.93, -4.91, 5.66], [-2.33, -2.47, 5.67], [3.32, -7.41, 5.6], [1.9, -4.94, 5.62], [0.49, -2.48, 5.69], [6.14, -7.38, 5.62], [-5.16, -7.36, 5.54], [-5.23, -5.74, 7.83], [-6.57, -3.31, 7.91], [-0.96, -8.2, 7.91], [-2.46, -5.64, 7.94], [-3.77, -3.16, 7.95], [1.88, -8.23, 7.91], [0.38, -5.84, 7.96], [-0.94, -3.29, 8.01], [-2.13, -0.79, 7.96], [3.3, -5.9, 7.85], [1.85, -3.52, 7.97], [0.74, -0.92, 7.97], [-3.72, -8.14, 7.84], [-4.66, -5.71, 10.34], [-5.38, -2.84, 10.29], [-1.86, -6.54, 10.31], [-2.55, -3.68, 10.3], [-3.31, -0.82, 10.3], [0.92, -7.31, 10.29], [0.23, -4.45, 10.3], [-0.51, -1.65, 10.28], [5.87, -6.14, 10.35], [3.05, -5.24, 10.34], [-7.53, -4.86, 10.31], [-8.25, -2.07, 10.29], [-0.98, 1.56, 0.75], [-2.26, 4.07, 0.75], [-3.64, 6.48, 1.1], [1.8, 1.54, 1.11], [0.49, 4.01, 0.92], [-0.94, 6.5, 1.09], [4.68, 1.76, 1.1], [3.31, 4.09, 1.09], [1.89, 6.52, 1.2], [0.42, 8.99, 0.92], [6.09, 4.15, 0.75], [4.76, 6.56, 0.92], [3.29, 8.97, 1.1], [-5.17, 5.67, 3.33], [0.47, 0.8, 3.37], [-0.94, 3.23, 3.22], [-2.34, 5.65, 3.35], [3.31, 0.8, 3.36], [1.88, 3.25, 3.33], [0.47, 5.66, 3.37], [-0.93, 8.14, 3.32], [4.74, 3.26, 3.36], [3.34, 5.7, 3.37], [1.88, 8.16, 3.37], [7.55, 3.26, 3.21], [6.14, 5.69, 3.22], [-3.77, 4.83, 5.6], [-5.16, 7.3, 5.63], [0.5, 2.44, 5.61], [-0.94, 4.85, 5.62], [-2.34, 7.29, 5.62], [3.33, 2.42, 5.65], [1.9, 4.87, 5.66], [0.49, 7.29, 5.66], [6.18, 2.4, 5.62], [4.73, 4.86, 5.63], [3.31, 7.3, 5.66], [8.98, 2.43, 5.63], [-2.34, 2.4, 5.54], [-2.38, 4.01, 7.83], [-3.75, 6.42, 7.91], [1.96, 1.56, 7.92], [0.39, 4.12, 7.93], [-0.95, 6.57, 7.94], [4.84, 1.59, 7.94], [3.25, 3.97, 7.95], [1.9, 6.49, 8.01], [0.62, 8.96, 7.94], [6.19, 4.0, 7.84], [4.71, 6.35, 7.94], [3.42, 8.91, 7.96], [-0.84, 1.65, 7.84], [-1.84, 4.08, 10.34], [-2.55, 6.95, 10.28], [0.95, 3.26, 10.32], [0.28, 6.11, 10.29], [-0.49, 8.98, 10.31], [3.74, 2.49, 10.28], [3.06, 5.34, 10.29], [2.33, 8.14, 10.29], [8.69, 3.65, 10.35], [5.86, 4.54, 10.34], [-4.71, 4.92, 10.31], [-5.43, 7.72, 10.29], [-8.12, -13.21, 7.92]]}, "run_times": ["search for forms and paths on the learned potential PET-MAD, 8 runs (107 to 483 atoms): 2 to 929 s each on 8 vCPUs (AMD EPYC, Intel Xeon).", "search for forms and paths on the learned potential PET-MAD, 2 runs (482 to 484 atoms): 3,680 to 7,496 s each on 60 vCPUs (Intel Xeon).", "force constants on the learned potential PET-MAD, from which DFT's optimiser starts, 19 runs (482 to 483 atoms): 71 to 354 s each on 32 vCPUs (AMD EPYC, Intel Xeon).", "r²SCAN relaxations of forms, paths and saddles in the DFT code, 22 runs (482 to 483 atoms): 22 to 266 s each on one H100.", "search for forms and paths on the learned potential PET-MAD, 6 runs (482 to 483 atoms): 2 to 249 s each on 32 vCPUs (AMD EPYC, Intel Xeon).", "r²SCAN single point, with a search for lower electronic states, in the DFT code, 16 runs (107 to 483 atoms): 14 to 146 s each on one H100.", "PBEsol stresses of the perfect crystal, for its lattice, in the DFT code (1 atoms): 4 s on 16 vCPUs (AMD EPYC).", "PBEsol single point, with a search for lower electronic states, in the DFT code, 10 runs (107 to 483 atoms): 12 to 66 s each on one H100.", "RPBE stresses of the perfect crystal, for its lattice, in the DFT code (1 atoms): 4 s on 16 vCPUs (AMD EPYC).", "RPBE single point, with a search for lower electronic states, in the DFT code, 10 runs (107 to 483 atoms): 13 to 81 s each on one H100.", "r²SCAN relaxations of forms, paths and saddles in the DFT code, 4 runs (107 to 108 atoms): 94 to 379 s each on 8 vCPUs (AMD EPYC, Intel Xeon).", "r²SCAN single point, with a search for lower electronic states, in the DFT code (108 atoms): 138 s on 8 vCPUs (AMD EPYC).", "PBEsol single point, with a search for lower electronic states, in the DFT code (108 atoms): 62 s on 8 vCPUs (AMD EPYC).", "RPBE single point, with a search for lower electronic states, in the DFT code (108 atoms): 65 s on 8 vCPUs (AMD EPYC)."]}